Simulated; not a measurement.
{"formula": "Ba2BiFeO5", "space_group": "Cmc2_1", "property": "refractive index and optical absorption", "method": {"name": "r²SCAN+U by independent particles, moved to HSE06's gap, without excitons, local fields, phonons or spin–orbit coupling", "program": "dft", "known_error": "We have no test on magnets, and in our tests on 54 other crystals with direct gaps over 1.2 eV, it missed the refractive index measured below the gap by 3% on average."}, "notes": ["In a magnet one shift for all transitions is crude, and those within an ion's own shell, which colour many such crystals, are missing. If p, d or f levels of Bi form a band edge, spin–orbit coupling mixes them, which can brighten a weak or forbidden transition, though not one that parity forbids.", "Spin–orbit coupling, which is left out, narrows the band gap by an estimated 0.08 eV, and may move the onsets by as much.", "The onsets share the error of HSE06's gap. In our tests on 44 magnetic insulators of 3d metals, HSE06 missed the measured gap, mostly an edge of absorption, by 0.7 eV on average, and was usually too wide.", "The remaining notes are on the crystal's structure and ground state.", "In our tests on oxides, the gap in r²SCAN with a U missed measured ones by 0.5 eV on average, and was about as often too wide as too narrow.", "r²SCAN+U can choose the wrong magnetic order, or give one to a crystal that really has none."], "values": {"refractive_index_at_long_wavelengths": 2.09, "electronic_permittivity": 4.35, "refractive_index_at_589_nm": 2.16, "refractive_index_at_589_nm_by_polarisation": {"along a": 2.21, "along b": 2.13, "along c": 2.14}, "birefringence_at_long_wavelengths": 0.066, "birefringence_at_589_nm": 0.078, "abbe_number": 19, "onset_of_direct_absorption_at_1_per_μm_eV": 3.51, "onset_above_band_gap_eV": 0.15, "onset_of_direct_absorption_at_10_per_μm_eV": 3.98, "direct_absorption_at_589_nm_per_μm": 0, "efficiency_of_an_ideal_solar_cell_0.5_μm_thick_by_direct_absorption_percent": 1.2}, "structure": {"cell": {"a": 3.574, "b": 14.567, "c": 12.075}, "sites": [["Ba", "4a", 0, 0.0902, 0], ["Ba", "4a", 0, 0.154, 0.3221], ["Bi", "4a", 0, 0.1973, 0.6031], ["Fe", "4a", 0, 0.4603, 0.2429], ["O", "4a", 0, 0.0099, 0.6876], ["O", "4a", 0, 0.2691, 0.9793], ["O", "4a", 0, 0.3303, 0.2367], ["O", "4a", 0, 0.3342, 0.6517], ["O", "4a", 0, 0.4907, 0.884]], "relaxed_in": "r²SCAN+U (U = 2.5 eV on Fe)", "starting_structure": "a calculated one from the Alexandria database"}, "ground_state": {"method": "r²SCAN+U", "program": "dft", "energy_above_hull_meV_per_atom": 80, "magnetic_order": "antiferromagnetic"}, "notes_on_the_results": {"notes": ["Every transition is moved up by 0.89 eV, which makes the least direct gap 3.49 eV, as in HSE06. The band gap in HSE06 is 3.36 eV, and without phonons nothing is absorbed between the two.", "The transition across r²SCAN+U's least direct gap is weak: its Kane energy 2|p|²/m is 0.06 eV, as a mean over polarisations (0.03 along a, 0.14 along b and 0.03 along c). That is summed over the 2 transitions within about 0.03 eV of the lowest. The first transition at that point whose mean Kane energy is 1 eV or more lies 1.61 eV higher.", "The polarisations' onsets lie close together: their spread, from where one reaches 1 per μm to where all do, is 0.05 eV.", "Up to 10 eV, the mean ε₂, smoothed by 0.1 eV, has peaks of 1.5 at 4.0 eV, 4.7 at 5.6 eV and 5.3 at 6.7 eV."]}, "run_times": {"this_property": ["HSE06 single point with band energies (36 atoms, 12 k-points, bands at 7 k-points, spin-polarised): 91 s on 32 vCPUs (AMD EPYC).", "r²SCAN+U single point with independent-particle optics (36 atoms, 60 k-points, 30-point k-mesh for the optics, 347 bands, k·p interpolation between the k-points, spin-polarised): 4.7 min on 16 vCPUs (AMD EPYC).", "r²SCAN+U single point with independent-particle optics (36 atoms, 60 k-points, 1 k-point for the optics, 121 empty bands, spin-polarised): 1.8 min on 16 vCPUs (AMD EPYC).", "Together these used 2.5 vCPU-hours."]}}